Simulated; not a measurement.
{"formula": "KBiTeO6", "space_group": "P312", "property": "band gap", "method": {"name": "HSE06, without phonons or spin–orbit coupling, but for the values that name the coupling", "program": "dft", "known_error": "In our tests on 150 semiconductors to which it gave 1 to 4 eV, HSE06 missed the measured gap by 0.3 eV on average, and was up to about 1 eV too narrow in ionic ones."}, "notes": ["HSE06's band edges were sought on its k-mesh, at points where the ground state's bands lie at or near their edges, and where its own levels pointed to a narrower gap. So a place that symmetry doesn't fix is usually taken from those bands, and is only rough.", "The change that spin–orbit coupling makes to the gap is from HSE06 made self-consistent with it.", "Coordinates of k are in the reciprocal axes of the conventional cell."], "values": {"band_gap_eV": 3.09, "gap_type": "indirect", "valence_top_at": "near k = (0.66, −0.32, 0.23)", "conduction_bottom_at": "Γ", "least_direct_gap_eV": 3.18, "least_direct_gap_at": "Γ", "band_gap_with_spin_orbit_eV": 3.1, "least_direct_gap_with_spin_orbit_eV": 3.2}, "structure": {"cell": {"a": 5.412, "c": 5.936}, "sites": [["K", "1a", 0, 0, 0], ["Bi", "1d", "1/3", "2/3", 0.5], ["Te", "1f", "2/3", "1/3", 0.5], ["O", "6l", 0.3929, 0.0235, 0.6893]], "relaxed_in": "r²SCAN", "starting_structure": "a calculated one from the Alexandria database"}, "ground_state": {"method": "r²SCAN", "program": "dft", "energy_above_hull_meV_per_atom": 40, "band_gap_eV": 2.1, "band_gap_with_spin_orbit_eV": 2.12, "magnetic_order": "none"}, "run_times": {"this_property": ["HSE06 single point with band energies, 2 runs (9 atoms): 8 s (3×3×3 k-mesh, bands at 1 k-point) and 23 s (81 k-points, bands at 4 k-points) on 16 vCPUs (Intel Xeon).", "HSE06+SOC single point with band energies (9 atoms, 3×3×3 k-mesh, bands at 1 k-point): 66 s on 16 vCPUs (Intel Xeon).", "Together these used 26 vCPU-minutes."]}}